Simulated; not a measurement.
{"fragment": "Zn(C2H5)2", "formula": "ZnC4H10", "covered_by": "Zn*, 16 in the cell, or 15.9 a nm²", "face": "Rh(111)", "about": "Part of a network of reactions for the thermal atomic layer deposition of Rh on itself. The slab was cut from the crystal at rev-vdW-DF2's lattice (a = 3.811 Å), and is 6.6 Å thick, with its lowest 50% of atoms held. In rev-vdW-DF2's tests of this slab with Cl, CO and an adatom, a finer k-mesh than the energies' moved an energy of adsorption by up to 0.01 eV (0.6%), a wider cell (where the site was the same) by 0.04 eV (2.1%), and more held layers by 0.06 eV (3.0%), where the percentages are of those energies' mean size. The clean slab has no moment in rev-vdW-DF2, but r²SCAN+rVV10 has a magnetic state that is 3 meV an atom lower, which isn't used.", "method": "Plane-wave PAW DFT in our DFT code. rev-vdW-DF2 made the structures and vibrations, from starts that learned potentials proposed, and r²SCAN+rVV10, optB88-vdW and RPBE are single points on those structures. optB88-vdW is close kin to rev-vdW-DF2, so their agreement shows little. RPBE has no dispersion, so it binds large fragments too weakly, to the slab and to each other. A star marks what is adsorbed. Energies are electronic, with no zero-point energy unless they say so. PET-MAD ran with D3 dispersion. The slab is Rh64, with its lowest 32 atoms held, in a cell of 1.01 nm² by 27.5 Å, with a dipole correction. Its k-mesh is 2×2 shifted for structures and 3×3 shifted for energies, which are extrapolated from a Gaussian smearing of 0.2 eV. Each energy had a search for lower electronic states. rev-vdW-DF2's also tested for a magnet, and the other methods have spin only where it found one. In a bond or a structure the slab's atoms are marked (s) and the layer's (l), and z is from the slab's highest atom under the layer alone. Atoms count as bonded within 1.22 times the sum of their covalent radii plus 0.1 Å, and hollows of different stacking aren't told apart. Wavenumbers are with the slab held still, so by the reduced mass the stretch of a bond to one of its atoms is too low, by up to about half where that atom is much the lighter. The layer is held still too, so the stretch of a heavy atom's bond to one of its light atoms can be several times too low. The layer serves as the surface. Its atoms stay near their places in the lowest arrangement found in which all touch the slab, and none of the slab's moves by over about 1.8 Å. Each energy is taken against that layer alone. Whatever the equation names is added to the whole layer. Whether such a layer would form, or last at a process's temperature, isn't tested here.", "the_layer_alone_in_rev-vdW-DF2": {"copies_by_their_bonds": {"Zn to 3 Rh": 16}, "contacts_of_bonding_length_between_copies": {"Zn–Zn": 48}}, "known_errors": ["Against 9 binding energies of H, O and small molecules on Ru, Rh and Ir, derived from measurements, the mean absolute error was 0.33 eV (29% of the mean size) in rev-vdW-DF2, 0.49 (43%) in r²SCAN+rVV10, 0.33 (29%) in optB88-vdW and 0.29 (25%) in RPBE. In rev-vdW-DF2, all of them were too strong. RPBE's error is mostly that of NH₃ and two alkanes, which it binds too weakly or not at all. In rev-vdW-DF2, 7 differences between them of over 0.2 eV (0.61 on average) were 25% off, and 100% had the right sign. So rev-vdW-DF2 missed our pass mark (0.2 eV and 25%, with differences under 50% off and 85% right in sign). Trends between faces are barely tested. No measured case had a halogen, a precursor or a large ligand, or was on Mo or a compound.", "In all 26 whole reactions that were checked against tabulated enthalpies (of metal halides, carbonyls and RuO₄), all four methods put the way from the gaseous precursor to the film too far uphill, by a mean 1.6 to 1.9 eV a molecule (47% to 57% of the mean size). Their spread doesn't show this error, and how it's shared among the steps is unknown.", "That check is of clean faces. Among spectators only two values were checked, water's binding among O on Ru and CO's barrier to burning among O on Rh (with 0.44 of a layer, against the measured 0.5), and the mean absolute error was 0.18 eV (20% of the mean size) in rev-vdW-DF2, 0.33 (37%) in r²SCAN+rVV10, 0.18 (21%) in optB88-vdW and 0.27 (30%) in RPBE. These are too few for a pass.", "A lower arrangement may exist. A fragment that is no step's reactant has seldom had such a start.", "Of 161 random states and tops on covered faces, a search twice as long from another seed found one lower by over 0.1 eV for 29 (18%), by 1.12 eV at most, and only a higher one for 25. It found one for 1 of the 2 that had none.", "In 14 random cases with no spin in the narrower cells, VASP's r²SCAN+rVV10 gave the saddles' heights over their two ends within 0.008 eV of this program's on average (1.0% of their mean size), and 0.04 eV at worst."], "search": "The learned potential PET-MAD relaxed 112 starts, and then 96 changes to the lowest. The starts brought the free molecule down onto the layer, and as that could bond its centre to the surface, 72 more were docked. Another learned potential relaxed the lowest again, with more starts. DFT relaxed 5 of the proposed structures.", "reaction": "Zn(C2H5)2(g) → Zn(C2H5)2*", "its_energy_eV": {"covered": {"rev-vdW-DF2": -0.46, "r²SCAN+rVV10": -0.71, "optB88-vdW": -0.57, "RPBE": 0.48, "range": "1.19 eV, 214% of their mean size (0.25 eV without RPBE)", "signs": "differ, but only by RPBE's"}}, "in_rev-vdW-DF2": {"bonded": "Zn to 2 Zn", "bonds_to_the_slab_Å": {"Zn1–Zn(l)": [2.71, 2.71]}, "own_bonds_Å": {"Zn1–C2": 2.01, "C2–C5": 1.53, "Zn1–C9": 2.01, "C9–C12": 1.53}, "bader_charge_e": -0.14, "bader_charges_e": {"Zn1": 0.56, "C2": -0.28, "C5": 0.03, "C9": -0.28, "C12": 0.03}, "work_function_eV": {"the_layer_alone": 4.66, "with_it": 4.51}, "wavenumbers_cm-1": "29 46 47 52 67 72 75 92 122 187 199 224 247 431 484 569 630 865 884 925 925 980 984 1113 1118 1194 1197 1356 1357 1392 1397 1431 1432 1439 1441 2896 2897 2903 2904 2942 2942 2960 2962 2980 2981", "structure_Å": "Zn1 0.00 0.00 4.51; C2 -0.98 -1.56 5.32; H3 -1.02 -2.47 4.70; H4 -0.32 -1.79 6.17; C5 -2.37 -1.15 5.80; H6 -3.04 -0.93 4.95; H7 -2.85 -1.96 6.38; H8 -2.35 -0.25 6.44; C9 0.96 1.57 5.31; H10 0.30 1.81 6.17; H11 0.99 2.48 4.69; C12 2.36 1.19 5.79; H13 3.04 0.98 4.95; H14 2.83 2.01 6.38; H15 2.35 0.30 6.43; Zn(l) 0.67 1.17 2.16; Zn(l) -0.69 -1.17 2.16"}, "notes": ["On the clean face it relaxed to Zn(C2H5)* + C2H5*."], "run_times": ["a search for a fragment's layers with the learned potential PET-MAD (84 atoms): 1,088 s on 16 vCPUs (AMD EPYC).", "anneals by molecular dynamics, and relaxations with a learned potential, and not DFT (80 atoms): 96 s on one shared H100.", "relaxations with a learned potential, and not DFT, 2 runs (80 to 95 atoms): 1 to 29 s each on one shared H100.", "rev-vdW-DF2 relaxation of a slab in our DFT code, 7 runs (80 to 95 atoms): 43 to 425 s each on 16 vCPUs (AMD EPYC, Intel Xeon).", "rev-vdW-DF2 single point on a slab in our DFT code, with a search for lower electronic states, 5 runs (80 to 95 atoms): 76 to 658 s each on 16 vCPUs (AMD EPYC, Intel Xeon).", "a search for a fragment's poses with the learned potential PET-MAD (95 atoms): 1,990 s on 16 vCPUs (Intel Xeon).", "r²SCAN+rVV10 single point on a slab in our DFT code, with a search for lower electronic states, 2 runs (80 to 95 atoms): 370 to 408 s each on 16 vCPUs (Intel Xeon).", "optB88-vdW single point on a slab in our DFT code, with a search for lower electronic states, 2 runs (80 to 95 atoms): 48 to 74 s each on 16 vCPUs (AMD EPYC, Intel Xeon).", "RPBE single point on a slab in our DFT code, with a search for lower electronic states, 2 runs (80 to 95 atoms): 82 to 215 s each on 16 vCPUs (Intel Xeon).", "rev-vdW-DF2 force constants of an adsorbate by finite differences in our DFT code, 3 runs (95 atoms): 625 to 1,891 s each on 16 vCPUs (AMD EPYC, Intel Xeon)."]}